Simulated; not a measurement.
{"material": "amorphous SiO₂/largely crystalline HfO₂ with an oxide layer of 75% Zr and 25% Ta", "family": "dipole layers between amorphous silica and largely crystalline hafnia", "design": {"dopant": "Zr", "codopant": "Ta", "share": 25}, "added_cations_1e14_per_cm2": {"Ta": 1.81, "Zr": 5.44}, "method": "Learned potentials made this structure. NEP89 quenched the two films, and PET-MAD relaxed them, and then, with every mass set to 25 u, melted the middle of the stack at 5000 K, held it at 3200 K for 4.5 ps, cooled it to 1400 K in 9 ps and then to 100 K, and relaxed it. r²SCAN at 500 eV (PAW, Γ point, dipole correction) then relaxed it for up to 12 steps, towards 0.12 eV/Å. Atoms tagged 0 stayed where the potentials put them, and those tagged 2 moved as one body. The undoped stacks' and crystalline oxides' values were calculated beforehand in the DFT code, with the same PAW files. A threshold shift is the vacuum step of a blank, which is the same stack with a layer of HfO₂, less this stack's.", "check_against_measurements": "This method missed its check: for six elements, differences between mean shifts were 0.32 V off, where 0.25 was allowed and predicting no change gives 0.44. That supports a large change's direction, and not its size. The other quantities are unchecked. No measured shift was compared for Zr.", "limits": "There is no silicon channel, gate metal or fixed charge, and the layer was put at the interface by hand. The potentials have no explicit long-range electrostatics. PET-MAD's energies favour large dipoles more than r²SCAN's do, so it probably exaggerates differences between layers. The slab's free faces can set its gap. The melt's height is fixed by an assumed volume for each oxide, which the added thickness mostly repeats.", "note": "This is one small glass. Its step scatters from glass to glass by 0.6 to 1.2 V, depending on the layer, so only the mean of many is a prediction. A state's shares are as the DFT code divides it among the atoms, and another division would give other shares.", "zero_of_the_shifts": "The blank only adds HfO₂ to HfO₂, which should shift nothing, yet its vacuum step lies 0.26 ± 0.05 V from that of the stack with no layer, for an unknown cause. So the zero of these shifts is unsure by about that much, and those from the blank were mostly more negative than the measured ones. This layer's mean shift is negative from the blank and positive from the stack with no layer, so the calculation doesn't show which way it moves a threshold.", "threshold_shift_of_all_cells_V": {"mean": -0.126, "standard_error": 0.059, "cells": 127, "mean_from_the_stack_with_no_layer": 0.139}, "r2SCAN": {"vacuum_step_hafnia_less_silica_eV": 1.0, "slab_gap_eV": 3.687, "highest_filled_state_shares": {"Si": 0.0, "O": 0.93, "Hf": 0.07, "Ta": 0.0, "Zr": 0.0}, "lowest_empty_state_shares": {"Si": 0.02, "O": 0.29, "Hf": 0.0, "Ta": 0.0, "Zr": 0.68}, "threshold_shift_V": -1.396, "largest_force_left_eV_per_angstrom": 0.108, "dopants": {"Ta": {"effective_coordination_number": 5.33, "oxygen_bond_angstrom": 1.946, "share_of_its_oxygens_on_Si": 0.55, "share_of_its_oxygens_on_Hf": 0.36}, "Zr": {"effective_coordination_number": 4.84, "oxygen_bond_angstrom": 2.044, "share_of_its_oxygens_on_Si": 0.53, "share_of_its_oxygens_on_Hf": 0.53}}, "Si_O_Si_bridges": 35, "oxygens_on_one_Si": 27, "O_O_bonds": 0}, "structure_from_the_learned_potentials": {"cell_angstrom": [10.5, 10.5, 30.0], "elements": "Si O O Si Si Si Si O O Si Si O Si O O O O O O Si O O Si O O O O Si O Si O Si O O O O O O Si O O O Si O Si O Si Si O Si O Si Si O O Si O O O O O O O Si O Si O O O O O O O O O O Hf O O O O O O Hf Hf O Hf Hf Hf Hf O Hf O O Hf Hf Hf O O O O O O Hf Hf O O O O O O O Hf O O Hf O O O O O Hf O Hf O O O O O O O Hf O Hf O Hf Hf O O O Hf O Hf Hf Ta Zr Ta O O O O O O Zr Zr O O O O Zr O O O O O O Zr Zr O", "tags": "1110011111001010100011011001101010001010101110000111001010011011011101011112112112111111121112112111212211211121221112212111221212211211211122111111111111111111111111111", "positions_angstrom": [[0.084, 1.699, 14.272], [1.414, 0.823, 14.09], [1.598, 7.492, 11.179], [3.596, 3.694, 6.398], [5.059, 10.08, 8.218], [0.987, 4.085, 13.026], [3.592, 4.745, 14.305], [9.236, 0.741, 14.354], [0.037, 2.784, 13.039], [0.966, 8.537, 12.277], [6.963, 6.134, 7.986], [6.933, 4.547, 8.276], [10.351, 0.578, 10.868], [4.485, 0.013, 5.008], [4.434, 5.175, 10.178], [4.47, 0.942, 7.522], [0.812, 1.865, 10.626], [0.477, 1.61, 7.665], [4.698, 9.013, 7.071], [1.615, 8.083, 6.857], [4.853, 3.75, 14.399], [9.982, 5.933, 9.184], [4.222, 6.594, 6.351], [8.395, 4.056, 10.195], [8.963, 0.877, 11.615], [10.227, 4.294, 7.008], [6.672, 10.283, 8.385], [4.746, 9.551, 11.26], [7.413, 3.688, 15.075], [5.058, 1.201, 6.005], [6.599, 2.094, 13.206], [3.952, 9.093, 5.607], [9.939, 10.468, 9.44], [4.401, 7.62, 5.071], [2.312, 8.982, 5.648], [0.42, 6.954, 6.785], [0.738, 9.978, 11.615], [8.428, 6.353, 7.283], [4.46, 3.66, 9.518], [5.656, 6.439, 7.094], [3.629, 10.339, 12.131], [4.059, 3.789, 7.946], [1.749, 3.114, 10.336], [3.33, 2.773, 10.287], [7.33, 3.314, 9.199], [4.502, 2.638, 5.554], [7.608, 0.792, 7.486], [0.862, 3.185, 7.482], [8.03, 2.126, 8.357], [6.073, 8.515, 14.489], [10.051, 7.989, 12.85], [8.704, 5.678, 10.147], [9.959, 5.845, 7.524], [2.048, 3.235, 6.382], [7.266, 9.666, 14.672], [10.395, 0.1, 7.919], [7.28, 6.584, 9.561], [1.39, 3.783, 8.909], [3.802, 5.15, 5.75], [4.439, 9.804, 9.664], [6.241, 9.986, 11.7], [8.996, 0.065, 7.057], [3.764, 5.774, 13.026], [6.355, 3.565, 13.844], [0.916, 9.347, 7.658], [1.061, 2.936, 18.701], [5.882, 2.892, 9.817], [4.665, 7.836, 11.278], [6.688, 1.162, 6.17], [6.496, 4.701, 12.688], [2.917, 7.122, 7.266], [1.564, 4.318, 11.469], [4.234, 2.791, 20.635], [1.484, 0.802, 20.988], [8.034, 8.409, 17.18], [6.82, 0.245, 24.992], [8.872, 9.947, 16.099], [6.514, 1.554, 20.212], [8.75, 6.022, 23.352], [7.559, 6.558, 19.154], [8.784, 2.888, 20.536], [10.014, 3.981, 22.61], [2.007, 8.634, 13.512], [8.262, 4.493, 19.397], [3.626, 5.225, 17.578], [0.533, 6.433, 16.02], [5.408, 2.805, 18.953], [8.56, 8.362, 19.325], [0.111, 2.325, 21.499], [5.348, 5.822, 23.861], [9.252, 7.588, 21.209], [5.673, 2.274, 22.086], [2.552, 9.497, 18.349], [3.661, 9.413, 23.82], [5.684, 10.011, 20.131], [10.393, 5.913, 22.011], [7.687, 7.6, 22.646], [1.456, 3.422, 20.276], [8.538, 1.195, 17.076], [9.552, 10.036, 20.189], [6.733, 4.823, 24.836], [10.111, 3.611, 18.108], [0.453, 7.523, 23.116], [5.58, 9.864, 23.801], [3.4, 0.645, 17.112], [6.802, 8.358, 20.877], [7.494, 2.688, 22.902], [6.276, 6.131, 22.063], [6.334, 4.412, 20.057], [3.996, 10.38, 21.075], [2.072, 2.485, 22.736], [4.932, 0.764, 18.364], [2.825, 0.557, 22.564], [6.146, 7.892, 23.972], [2.174, 6.859, 17.988], [2.969, 7.831, 19.696], [3.736, 7.549, 21.555], [6.466, 0.277, 22.184], [4.706, 4.109, 22.838], [10.437, 1.676, 19.337], [3.594, 6.553, 24.364], [2.933, 3.992, 21.742], [4.2, 3.301, 17.514], [0.988, 10.385, 19.309], [8.629, 9.279, 23.263], [9.973, 0.813, 22.707], [7.402, 2.995, 18.195], [8.985, 2.409, 24.941], [0.195, 5.393, 13.48], [1.921, 5.648, 22.329], [4.541, 1.299, 23.388], [0.254, 5.688, 17.962], [5.558, 5.807, 17.827], [8.262, 0.938, 23.822], [3.755, 5.738, 19.742], [10.313, 9.284, 22.063], [8.387, 4.064, 24.037], [8.671, 5.196, 17.311], [10.228, 7.606, 18.369], [1.951, 1.65, 18.094], [2.544, 7.681, 23.119], [1.539, 9.612, 22.868], [8.364, 1.286, 19.177], [5.676, 6.471, 20.123], [3.071, 10.263, 14.043], [7.545, 0.449, 12.9], [9.972, 6.891, 14.433], [10.036, 5.43, 19.982], [7.412, 10.027, 18.948], [3.839, 1.087, 15.237], [4.722, 9.27, 14.16], [0.021, 10.002, 17.433], [8.525, 6.256, 11.608], [8.742, 3.171, 16.448], [1.201, 8.411, 16.798], [5.831, 7.537, 15.71], [10.453, 2.648, 15.582], [6.599, 7.661, 13.212], [2.28, 3.847, 13.956], [7.153, 6.63, 16.865], [1.809, 4.297, 17.993], [4.892, 8.269, 19.215], [10.234, 8.668, 15.317], [1.271, 8.621, 20.46], [8.309, 6.509, 14.997], [3.403, 5.573, 15.649], [6.51, 6.417, 11.81], [3.214, 6.401, 11.293], [2.625, 9.531, 15.905]]}, "structure_after_r2SCAN": {"cell_angstrom": [10.5, 10.5, 30.0], "elements": "Si O O Si Si Si Si O O Si Si O Si O O O O O O Si O O Si O O O O Si O Si O Si O O O O O O Si O O O Si O Si O Si Si O Si O Si Si O O Si O O O O O O O Si O Si O O O O O O O O O O Hf O O O O O O Hf Hf O Hf Hf Hf Hf O Hf O O Hf Hf Hf O O O O O O Hf Hf O O O O O O O Hf O O Hf O O O O O Hf O Hf O O O O O O O Hf O Hf O Hf Hf O O O Hf O Hf Hf Ta Zr Ta O O O O O O Zr Zr O O O O Zr O O O O O O Zr Zr O", "tags": "1110011111001010100011011001101010001010101110000111001010011011011101011112112112111111121112112111212211211121221112212111221212211211211122111111111111111111111111111", "positions_angstrom": [[0.218, 1.601, 14.349], [1.539, 0.713, 14.139], [1.658, 7.381, 11.214], [3.596, 3.694, 6.398], [5.059, 10.08, 8.218], [1.119, 3.994, 13.078], [3.761, 4.634, 14.362], [9.379, 0.637, 14.446], [0.173, 2.69, 13.117], [1.07, 8.453, 12.32], [6.963, 6.134, 7.986], [6.933, 4.547, 8.276], [10.441, 0.492, 10.892], [4.485, 0.013, 5.008], [4.423, 5.136, 10.206], [4.47, 0.942, 7.522], [0.864, 1.805, 10.625], [0.477, 1.61, 7.665], [4.698, 9.013, 7.071], [1.615, 8.083, 6.857], [5.023, 3.64, 14.46], [9.995, 5.937, 9.174], [4.222, 6.594, 6.351], [8.398, 4.067, 10.19], [9.09, 0.766, 11.706], [10.227, 4.294, 7.008], [6.672, 10.283, 8.385], [4.87, 9.506, 11.303], [7.577, 3.59, 15.19], [5.058, 1.201, 6.005], [6.774, 1.987, 13.31], [3.952, 9.093, 5.607], [9.966, 10.455, 9.447], [4.401, 7.62, 5.071], [2.312, 8.982, 5.648], [0.42, 6.954, 6.785], [0.848, 9.868, 11.58], [8.428, 6.353, 7.283], [4.459, 3.642, 9.52], [5.656, 6.439, 7.094], [3.775, 10.275, 12.214], [4.059, 3.789, 7.946], [1.768, 3.078, 10.33], [3.341, 2.712, 10.242], [7.335, 3.319, 9.201], [4.502, 2.638, 5.554], [7.608, 0.792, 7.486], [0.862, 3.185, 7.482], [8.03, 2.126, 8.357], [6.213, 8.43, 14.633], [10.173, 7.924, 12.95], [8.713, 5.692, 10.135], [9.959, 5.845, 7.524], [2.048, 3.235, 6.382], [7.42, 9.562, 14.791], [10.395, 0.1, 7.919], [7.292, 6.574, 9.559], [1.39, 3.783, 8.909], [3.802, 5.15, 5.75], [4.516, 9.764, 9.696], [6.375, 9.913, 11.741], [8.996, 0.065, 7.057], [3.975, 5.688, 13.097], [6.541, 3.466, 13.944], [0.916, 9.347, 7.658], [1.24, 2.796, 18.837], [5.888, 2.886, 9.806], [4.785, 7.795, 11.342], [6.688, 1.162, 6.17], [6.702, 4.604, 12.787], [2.917, 7.122, 7.266], [1.616, 4.24, 11.497], [4.426, 2.663, 20.771], [1.664, 0.653, 21.128], [8.237, 8.289, 17.3], [7.014, 0.101, 25.127], [9.043, 9.824, 16.228], [6.702, 1.422, 20.338], [8.944, 5.877, 23.486], [7.715, 6.442, 19.261], [8.959, 2.755, 20.661], [10.208, 3.837, 22.745], [2.164, 8.527, 13.51], [8.432, 4.352, 19.525], [3.808, 5.078, 17.675], [0.684, 6.314, 16.127], [5.584, 2.659, 19.085], [8.761, 8.219, 19.452], [0.286, 2.186, 21.643], [5.542, 5.677, 23.996], [9.443, 7.443, 21.341], [5.865, 2.141, 22.226], [2.735, 9.361, 18.45], [3.855, 9.268, 23.954], [5.884, 9.866, 20.279], [10.586, 5.773, 22.152], [7.881, 7.455, 22.78], [1.643, 3.27, 20.412], [8.722, 1.068, 17.193], [9.748, 9.89, 20.318], [6.926, 4.678, 24.97], [10.294, 3.459, 18.218], [0.646, 7.378, 23.25], [5.774, 9.72, 23.936], [3.566, 0.512, 17.24], [6.98, 8.214, 21.021], [7.688, 2.544, 23.037], [6.48, 5.977, 22.195], [6.509, 4.285, 20.176], [4.191, 10.245, 21.202], [2.266, 2.34, 22.871], [5.101, 0.628, 18.483], [3.018, 0.412, 22.699], [6.34, 7.748, 24.106], [2.35, 6.718, 18.086], [3.167, 7.687, 19.808], [3.937, 7.396, 21.674], [6.66, 0.133, 22.319], [4.9, 3.964, 22.973], [10.618, 1.536, 19.472], [3.788, 6.408, 24.498], [3.123, 3.84, 21.898], [4.372, 3.159, 17.649], [1.179, 10.248, 19.45], [8.823, 9.134, 23.398], [10.167, 0.669, 22.842], [7.583, 2.859, 18.32], [9.179, 2.264, 25.076], [0.354, 5.314, 13.55], [2.115, 5.503, 22.464], [4.735, 1.154, 23.523], [0.435, 5.546, 18.086], [5.747, 5.622, 17.876], [8.456, 0.793, 23.957], [3.948, 5.63, 19.82], [10.509, 9.144, 22.207], [8.581, 3.92, 24.171], [8.856, 5.066, 17.43], [10.424, 7.468, 18.487], [2.125, 1.508, 18.222], [2.738, 7.536, 23.254], [1.733, 9.467, 23.002], [8.55, 1.14, 19.304], [5.857, 6.34, 20.29], [3.209, 10.17, 14.145], [7.687, 0.324, 13.006], [10.138, 6.802, 14.545], [10.207, 5.29, 20.101], [7.604, 9.888, 19.082], [3.962, 0.981, 15.344], [4.871, 9.183, 14.264], [0.176, 9.86, 17.573], [8.589, 6.274, 11.6], [8.909, 3.052, 16.576], [1.361, 8.279, 16.933], [6.004, 7.478, 15.878], [10.61, 2.546, 15.664], [6.72, 7.56, 13.351], [2.455, 3.753, 13.944], [7.324, 6.501, 16.993], [1.991, 4.156, 18.129], [5.082, 8.137, 19.343], [10.423, 8.573, 15.423], [1.473, 8.477, 20.582], [8.479, 6.408, 15.101], [3.552, 5.415, 15.732], [6.596, 6.344, 11.943], [3.318, 6.381, 11.408], [2.752, 9.417, 15.975]]}, "run_times": ["melt and quench of 2 cells with the learned potential PET-MAD, 64 runs (169 atoms): 3,575 to 5,745 s each on 4 vCPUs (AMD EPYC).", "r²SCAN relaxation, 128 runs (169 atoms): 101 to 1,097 s each on 16 vCPUs (AMD EPYC, Intel Xeon).", "HSE06 single point, 4 runs (169 atoms): 649 to 826 s each on 16 vCPUs (AMD EPYC, Intel Xeon)."]}